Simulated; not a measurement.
{"formula": "IrAuSn4", "space_group": "P4/mmm", "property": "Mössbauer parameters", "of": {"nucleus": "193Ir"}, "method": {"name": "r²SCAN", "program": "dft", "known_error": "These runs use's own PAW data, which differ from the ground state's."}, "notes": ["Spin–orbit coupling is left out, which can move the gradients at and beside Ir, Au and Sn. In our tests it moved some heavy elements' by next to nothing, and Bi's in Bi₂Se₃ by over half.", "The remaining notes are on the crystal's structure and ground state.", "r²SCAN puts grey tin, the reference for Sn, about 0.1 eV per atom too far below white tin, the metal (against the real difference in Mehl et al., arXiv:2010.07168). So a metal's formation energy can be about 0.1 eV too high for each Sn atom, as our fit to measured intermetallics also finds, with a wide scatter. That changes its energy above the hull only where elemental Sn is a competing phase."], "values": {"sites": {"Ir": {"isomer_shift_mm_per_s": -0.51, "quadrupole_splitting_mm_per_s": 0.47, "Vzz_1e21_V_per_m2": 3.02, "asymmetry": 0, "Vzz_axis": "along c"}}}, "structure": {"cell": {"a": 4.603, "c": 6.552}, "sites": [["Ir", "1a", 0, 0, 0], ["Au", "1d", 0.5, 0.5, 0.5], ["Sn", "4i", 0, 0.5, 0.2382]], "relaxed_in": "r²SCAN", "starting_structure": "a calculated one from the Alexandria database"}, "ground_state": {"method": "r²SCAN", "program": "dft", "energy_above_hull_meV_per_atom": 27, "magnetic_order": "none"}, "notes_on_the_results": {"notes": ["The parameters are for atoms at rest. Velocities are for the γ ray of 73 keV. The splitting has the sign of eQVzz, for the ground level's tabulated quadrupole moment Q of +751 mb (Stone, IAEA, INDC(NDS)-0833, 2021).", "By Löwdin's projections in the DFT code, Ir's d orbitals hold 8.24 electrons, and dxy + dx²−y² − (dxz + dyz)/2 − dz² is −0.03, with z along the axis of Vzz. These counts move charge from anions to cations, so they compare only between sites with like neighbours, and to about 0.03 electron. A positive imbalance makes Vzz more positive, but uneven p orbitals, which aren't counted, often outweigh it.", "The isomer shift is against Ir metal, from the density at the nucleus by a straight line that is fitted to the measured shifts of 7 sites. So few sites make the known error itself unsure, and five of them are complex ions, which we calculated in salts of our own choice."]}, "run_times": {"this_property": ["r²SCAN single point with electric field gradients (6 atoms, 2,916 k-points): 41 s on 4 vCPUs (Intel Xeon).", "r²SCAN single point with electric field gradients on a coarser k-mesh as a check (6 atoms, 1,372 k-points): 30 s on 4 vCPUs (Intel Xeon).", "r²SCAN single point (6 atoms, 640 k-points): 14 s on 4 vCPUs (AMD EPYC).", "Together these used 5.7 vCPU-minutes."]}}